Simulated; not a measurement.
{"title": "F* + H* → HF(g), at neighbouring atoms of two dimers in one row (Ge–F and Ge–H) on otherwise H-covered Si(001)-2×1", "sort": "recombinative desorption", "process": "epitaxy on Si from the vapour, or its doping, pretreatment or contamination", "equation": "F* + H* → HF(g)", "surface": "H-covered Si(001)-2×1: rows of dimers, eight to a cell. Each dangling bond bears H, except at the reacting site. The site is neighbouring atoms of two dimers in one row (Ge and Ge), of which the first bears F and the second H. In the equation, * marks a group on the surface.", "series": [{"series": "recombinative desorption, as the reaction changes (crystal: Si; face: (001)-2×1; cover of the other sites: H; site: neighbouring atoms of two dimers in one row; site's atoms: Ge and Ge)", "what_changes": "the reaction", "here": "F* + H* → HF(g), at neighbouring atoms of two dimers in one row (Ge–F and Ge–H)"}, {"series": "recombinative desorption, as the site's atoms change (reaction: F* + H* → HF(g); crystal: Si; face: (001)-2×1; cover of the other sites: H; site: neighbouring atoms of two dimers in one row)", "what_changes": "the site's atoms", "here": "at neighbouring atoms of two dimers in one row (Ge–F and Ge–H)"}, {"series": "recombinative desorption, as the site changes (reaction: F* + H* → HF(g); crystal: Si; face: (001)-2×1; cover of the other sites: H; site's atoms: Ge and Ge)", "what_changes": "the site", "here": "at neighbouring atoms of two dimers in one row (Ge–F and Ge–H)"}, {"series": "recombinative desorption, as the cover of the other sites changes (reaction: F* + H* → HF(g); crystal: Si; face: (001)-2×1; at neighbouring atoms of two dimers in one row (Ge–F and Ge–H))", "what_changes": "the cover of the other sites", "here": "H"}], "method": {"slab": "The slab has 7 atomic layers, and was built at the bulk's r²SCAN+rVV10 lattice constants. Its lowest two layers are held, as is the underside's ending of H. The top's reconstruction and cover were chosen, and weren't tested against others. For this record DFT relaxed all but the 64 held atoms of the slab's 160 (Ge₂Si₁₁₀H₄₇F), in a periodic cell of 15.37 by 15.37 Å at 90° (2.36 nm²) that is 25 Å high.", "dft": "Plane-wave PAW DFT in our DFT code, with a cutoff of 570 eV (around which the plane waves fade out), the single k-point (0.25, 0.25), Gaussian smearing of 0.02 eV and a dipole correction. Each gas is one molecule in a box, at the same cutoff. Structures were converged on r²SCAN+rVV10's own forces, to 0.03 eV/Å unless a doubt says otherwise, by our optimiser, in which a learned potential only chooses the next point. Each energy is then a single point with a search for lower electronic states, magnetic ones included. The values in HSE06-D3(BJ), rev-vdW-DF2 and RPBE are such single points on r²SCAN+rVV10's structures, and not those methods' own minima or saddles. RPBE has no dispersion term, so can put a state that dispersion binds, as it does a large adsorbed molecule, far too high.", "search": "Paths were searched with the potential PET-MAD (PET-MAD-S 1.6, learned from r²SCAN without spin), with D3(BJ) added. From 1 choice of reacting atoms it relaxed 95 poses with the bonds half made, tried to climb from 1 of them to saddles, and drove the bonds from 10 other starts, and found 11 paths, repeats included. One of the lowest paths was then tried in DFT. Each saddle has a negative curvature in DFT, and was followed down on both sides. A lower path, or another reaction altogether, may exist.", "clusters": "A value “on a cluster” is the slab's in HSE06-D3(BJ), plus the named method's less HSE06-D3(BJ)'s on H15FGe2Si7, which is cut from each structure around the reacting atoms, with H on its 12 cut bonds. A gas is its own cluster. Those runs are our DFT code's, all-electron and scalar-relativistic, with the functionals in x2c-TZVPPall with added diffuse functions, and with no counterpoise correction. CCSD(T) is on restricted Hartree–Fock orbitals, with a frozen core and frozen natural orbitals, in x2c-TZVPPall, and MP2 adds the step to x2c-QZVPPall with diffuse functions, without extrapolating. Whatever the cluster leaves out, such as most of a molecule's binding by dispersion, stays the hybrid's. As a test of the cut, the change from r²SCAN+rVV10 to HSE06-D3(BJ) in the barrier differs by 0.02 eV between cluster and slab, or 1% of that value.", "zero_point_terms": "They are harmonic, from the vibrations of 11 atoms at and around the reacting bonds, with all the others held. Each is for r²SCAN+rVV10's own states, and needn't suit a method whose value is between others."}, "known_errors": ["This sort of step missed our check against measurements. Against 6 measured barriers to the desorption of H₂ from Si, Ge and diamond, and of HCl and HBr from Ge, with zero-point terms added and the lowest of our mechanisms for each, r²SCAN+rVV10 was off by 0.33 eV on average (15% of their mean size), and too high in 4. On the same structures the error was 0.34 eV (15%) in HSE06-D3(BJ), 0.43 eV (19%) in rev-vdW-DF2, 0.49 eV (21%) in RPBE. Of 8 differences over 0.3 eV between those cases, r²SCAN+rVV10 had the right sign in 8, and was off by 0.63 eV (39%) on average. Most of the references rest on desorption peaks with an assumed prefactor, and are uncertain by about 15%. The largest misses, on diamond, are each for one mechanism. ", "In 94 random steps of this kind, a second search with two to four times the tries found a path more than 0.1 eV lower, or one with no barrier, in 6, where barriers averaged 1.0 eV. Six slower ones hadn't ended, and neither search can find a mechanism that wasn't among its routes.", "On our structures, mostly of non-metals, VASP's single points repeated 133 of r²SCAN+rVV10's barriers to 0.008 eV on average (1% of their mean size), and 159 reaction energies to 0.012 eV (1%). A finer k-mesh moved such values by under 0.01 eV on average (under 1%), and by 0.17 eV at most.", "Energies are electronic ones, extrapolated to no smearing, with no zero-point, thermal or entropy terms and no spin–orbit coupling. They hold for this slab and coverage, and the slab's size wasn't varied for this case."], "doubts": ["Some of these results are doubtful; see the notes after them."], "reacting_bonds": {"site_and_mechanism": "the two groups join and leave", "bonds_to_form": ["F159–H160"], "bonds_to_break": ["Ge15–H160"], "bonds_free_to_break_or_stay": ["Ge11–F159"]}, "outcome": "One saddle was found on the path. The path's largest rise is from the surface before the step to the products apart.", "values": [{"quantity": "barrier", "definition": "The energy of the saddle less that of the surface before the step.", "eV": {"r²SCAN+rVV10": 1.87, "CCSD(T) on a cluster": 2.1, "HSE06-D3(BJ)": 1.92, "rev-vdW-DF2": 1.63, "RPBE": 1.71, "ωB97M-V on a cluster": 2.04}, "agreement": "The slab's 3 methods with dispersion span 0.29 eV, or 16% of r²SCAN+rVV10's value.", "zero_point_term_to_add_eV": {"r²SCAN+rVV10": -0.09}}, {"quantity": "reverse barrier", "definition": "The energy of the saddle less that of the path's end.", "eV": {"r²SCAN+rVV10": 0.13, "CCSD(T) on a cluster": 0.28, "HSE06-D3(BJ)": 0.27, "rev-vdW-DF2": 0.18, "RPBE": 0.26, "ωB97M-V on a cluster": 0.26}, "agreement": "The slab's 3 methods with dispersion span 0.14 eV, or 108% of r²SCAN+rVV10's value.", "zero_point_term_to_add_eV": {"r²SCAN+rVV10": -0.12}}, {"quantity": "largest rise", "definition": "Each method's own largest rise from one state to a later one, between the reactants and the products, among the states that it calculated. In r²SCAN+rVV10 it's from the surface before the step to the products apart.", "eV": {"r²SCAN+rVV10": 2.06, "CCSD(T) on a cluster": null, "HSE06-D3(BJ)": 1.94, "rev-vdW-DF2": 1.89, "RPBE": 1.71, "ωB97M-V on a cluster": null}, "agreement": "The slab's 3 methods with dispersion span 0.17 eV, or 8% of r²SCAN+rVV10's value.", "zero_point_term_to_add_eV": {"r²SCAN+rVV10": -0.01}}, {"quantity": "reaction energy", "definition": "The energy of the products apart less that of the surface before the step. It's negative where the step releases energy. The surface after is the lowest of 3 relaxed forms.", "eV": {"r²SCAN+rVV10": 2.06, "CCSD(T) on a cluster": null, "HSE06-D3(BJ)": 1.94, "rev-vdW-DF2": 1.89, "RPBE": 1.67, "ωB97M-V on a cluster": null}, "agreement": "The slab's 3 methods with dispersion agree on the sign, and span 0.17 eV, or 8% of r²SCAN+rVV10's value. RPBE, without dispersion, has the same sign as r²SCAN+rVV10.", "zero_point_term_to_add_eV": {"r²SCAN+rVV10": -0.01}}, {"quantity": "reaction energy before anything leaves", "definition": "The energy of the path's end less that of the surface before the step.", "eV": {"r²SCAN+rVV10": 1.74, "CCSD(T) on a cluster": 1.82, "HSE06-D3(BJ)": 1.65, "rev-vdW-DF2": 1.45, "RPBE": 1.45, "ωB97M-V on a cluster": 1.78}, "agreement": "The slab's 3 methods with dispersion agree on the sign, and span 0.29 eV, or 17% of r²SCAN+rVV10's value. RPBE, without dispersion, has the same sign as r²SCAN+rVV10.", "zero_point_term_to_add_eV": {"r²SCAN+rVV10": 0.03}}, {"quantity": "desorption energy of what leaves", "definition": "The energy of the products apart less that of the path's end. It includes the surface's relaxation afterwards, and no barrier to it was searched for.", "eV": {"r²SCAN+rVV10": 0.32, "CCSD(T) on a cluster": null, "HSE06-D3(BJ)": 0.29, "rev-vdW-DF2": 0.44, "RPBE": 0.22, "ωB97M-V on a cluster": null}, "agreement": "The slab's 3 methods with dispersion agree on the sign, and span 0.15 eV, or 47% of r²SCAN+rVV10's value. RPBE, without dispersion, has the same sign as r²SCAN+rVV10.", "zero_point_term_to_add_eV": {"r²SCAN+rVV10": -0.04}}], "rate_constants": {"about": "log₁₀ of rates in s⁻¹ over one saddle at one site, by harmonic transition-state theory. Each takes its method's energies, and r²SCAN+rVV10's quantum vibrations of the atoms that the zero-point terms cover, with those under 50 cm⁻¹ raised to that. The spread is that of the methods with dispersion. It isn't the whole error, since tunnelling, other paths, anharmonic motion and the other atoms' entropy are left out. None is given where a barrier is too low for the theory, or from a molecule that the method binds by under 3kT. They haven't been checked against measurements, and aren't rates of growth or etching.", "tables": [{"of": "From the surface before the step over the saddle. The products lie above this saddle, so the whole step can be far slower.", "rates": [{"celsius": 400, "log10_per_second": {"r²SCAN+rVV10": -0.5, "CCSD(T) on a cluster": -2.2, "HSE06-D3(BJ)": -0.8, "rev-vdW-DF2": 1.3, "RPBE": 0.7, "ωB97M-V on a cluster": -1.7}, "spread_in_decades": 3.5}, {"celsius": 600, "log10_per_second": {"r²SCAN+rVV10": 2.6, "CCSD(T) on a cluster": 1.3, "HSE06-D3(BJ)": 2.4, "rev-vdW-DF2": 4.0, "RPBE": 3.6, "ωB97M-V on a cluster": 1.7}, "spread_in_decades": 2.7}, {"celsius": 800, "log10_per_second": {"r²SCAN+rVV10": 4.6, "CCSD(T) on a cluster": 3.5, "HSE06-D3(BJ)": 4.4, "rev-vdW-DF2": 5.7, "RPBE": 5.4, "ωB97M-V on a cluster": 3.8}, "spread_in_decades": 2.2}, {"celsius": 1000, "log10_per_second": {"r²SCAN+rVV10": 6.0, "CCSD(T) on a cluster": 5.0, "HSE06-D3(BJ)": 5.8, "rev-vdW-DF2": 6.9, "RPBE": 6.6, "ωB97M-V on a cluster": 5.3}, "spread_in_decades": 1.9}]}, {"of": "Backwards from the path's end over the saddle. The molecule can desorb instead, so this doesn't rank gases by how readily they react.", "rates": [{"celsius": 400, "log10_per_second": {"r²SCAN+rVV10": null, "CCSD(T) on a cluster": null, "HSE06-D3(BJ)": 10.7, "rev-vdW-DF2": 11.4, "RPBE": 10.8, "ωB97M-V on a cluster": null}}, {"celsius": 600, "log10_per_second": {"r²SCAN+rVV10": null, "CCSD(T) on a cluster": null, "HSE06-D3(BJ)": 11.0, "rev-vdW-DF2": 11.5, "RPBE": null, "ωB97M-V on a cluster": null}}, {"celsius": 800, "log10_per_second": {"r²SCAN+rVV10": null, "CCSD(T) on a cluster": null, "HSE06-D3(BJ)": null, "rev-vdW-DF2": 11.6, "RPBE": null, "ωB97M-V on a cluster": null}}, {"celsius": 1000, "log10_per_second": {"r²SCAN+rVV10": null, "CCSD(T) on a cluster": null, "HSE06-D3(BJ)": null, "rev-vdW-DF2": 11.6, "RPBE": null, "ωB97M-V on a cluster": null}}]}]}, "notes": ["CCSD(T) on a cluster gave no energy for the surface after the step. A closed shell or a doublet on the cluster can't stand for the slab's spin.", "ωB97M-V on a cluster gave no energy for the surface after the step. A closed shell or a doublet on the cluster can't stand for the slab's spin."], "states": {"about": "All of these are r²SCAN+rVV10's, unless a key names another method. An atom's number is its place in the cell, and a bonded neighbour is any atom within about 1.3 times the sum of the covalent radii, which at a saddle can be a mere contact. Energies count from the surface before the step, with any arriving gas far away. An imaginary wavenumber is from DFT's curvature along a direction that the optimiser's model gave, so its size is a lower limit. Stiff vibrations are the harmonic ones above 1300 cm⁻¹, of the atoms around the reacting bonds alone. Bader's charges are left out where their basins were doubtful, and on a slab with covalent bonds between like atoms, where their signs can mislead. Löwdin's are on another scale, and are too positive by the electrons that their orbitals miss, as their mean shows. Atoms' moments are Hirshfeld's. A slab's gap and edges are those of the whole thin slab at its k-points, surface states and underside included, so they aren't the material's own. Those points omit Γ, so they can overstate even the slab's gap, and serve only to compare states. Where a molecule has no bound empty level, its LUMO is a state of its box. The dipole is the whole cell's, and is positive where its positive end is on top.", "in_order": [{"state": "the surface before the step", "is": "a minimum", "energy_eV": 0.0, "lengths_Å": {"F159–H160": 3.87, "Ge15–H160": 1.53, "Ge11–F159": 1.76}, "stiff_vibrations_per_cm": [2079, 2163, 2170], "bonded_neighbours_Å": {"Ge11": "F159 1.76, Si27 2.39, Si23 2.39, Si12 2.45", "Ge15": "H160 1.53, Si27 2.39, Si31 2.39, Si16 2.45", "F159": "Ge11 1.76", "H160": "Ge15 1.53"}, "loewdin_charges_e": {"Ge11": 0.54, "Ge15": 0.04, "F159": -0.49, "H160": 0.0, "mean of all atoms": 0.04}, "gap_eV": {"r²SCAN+rVV10": 1.98, "HSE06-D3(BJ)": 2.44}, "band_edges_from_the_vacuum_eV": {"r²SCAN+rVV10": {"highest_filled": -5.53, "lowest_empty": -3.55}, "HSE06-D3(BJ)": {"highest_filled": -5.79, "lowest_empty": -3.35}}, "dipole_e_Å": -0.01}, {"state": "the path's start", "is": "a minimum", "energy_eV": 0.0, "lengths_Å": {"F159–H160": 3.87, "Ge15–H160": 1.53, "Ge11–F159": 1.76}}, {"state": "the saddle", "is": "a saddle", "energy_eV": 1.87, "lengths_Å": {"F159–H160": 1.17, "Ge15–H160": 1.9, "Ge11–F159": 2.04}, "angles_deg": {"Ge15–H160–F159": 155, "Ge11–F159–H160": 105}, "imaginary_wavenumber_per_cm": 835, "stiff_vibrations_per_cm": [2146, 2172], "bonded_neighbours_Å": {"Ge11": "F159 2.04, Si27 2.36, Si23 2.42, Si12 2.44", "Ge15": "H160 1.90, Si27 2.42, Si31 2.45, Si16 2.48", "F159": "H160 1.17, Ge11 2.04", "H160": "F159 1.17, Ge15 1.90"}, "loewdin_charges_e": {"Ge11": 0.35, "Ge15": -0.25, "F159": -0.41, "H160": 0.3, "mean of all atoms": 0.04}, "gap_eV": {"r²SCAN+rVV10": 1.72, "HSE06-D3(BJ)": 2.17}, "dipole_e_Å": 0.11}, {"state": "the path's end", "is": "a minimum", "energy_eV": 1.74, "lengths_Å": {"F159–H160": 0.96, "Ge15–H160": 2.38, "Ge11–F159": 2.48}, "stiff_vibrations_per_cm": [2140, 2172, 3238], "bonded_neighbours_Å": {"Ge11": "Si27 2.35, Si23 2.38, Si12 2.44", "Ge15": "Si27 2.45, Si31 2.45, Si16 2.51", "F159": "H160 0.96", "H160": "F159 0.96"}, "loewdin_charges_e": {"Ge11": 0.26, "Ge15": -0.3, "F159": -0.42, "H160": 0.46, "mean of all atoms": 0.04}, "gap_eV": {"r²SCAN+rVV10": 1.2, "HSE06-D3(BJ)": 1.59}, "dipole_e_Å": 0.09}, {"state": "the surface after the step", "is": "a minimum", "stiff_vibrations_per_cm": [2159, 2162], "bonded_neighbours_Å": {"Ge11": "Si27 2.38, Si23 2.39, Si12 2.46", "Ge15": "Si27 2.38, Si31 2.39, Si16 2.45"}, "loewdin_charges_e": {"Ge11": -0.05, "Ge15": -0.05, "mean of all atoms": 0.04}, "moments_muB": {"cell": 0.0, "Ge15": -0.51, "Ge11": 0.51}, "gap_eV": {"r²SCAN+rVV10": 1.06, "HSE06-D3(BJ)": 1.41}, "band_edges_from_the_vacuum_eV": {"r²SCAN+rVV10": {"highest_filled": -5.11, "lowest_empty": -4.05}, "HSE06-D3(BJ)": {"highest_filled": -5.27, "lowest_empty": -3.86}}, "dipole_e_Å": 0.19}, {"state": "the leaving gas", "is": "a molecule of HF", "lengths_Å": {"F159–H160": 0.92}, "stiff_vibrations_per_cm": [4095], "bonded_neighbours_Å": {"F159": "H160 0.92", "H160": "F159 0.92"}, "loewdin_charges_e": {"F159": -0.46, "H160": 0.53, "mean of all atoms": 0.04}, "homo_lumo_gap_eV": {"r²SCAN+rVV10": 9.74, "HSE06-D3(BJ)": 10.74}}]}, "structures": {"about": "Positions in Å of the reacting groups and the atoms that hold them, with the vacuum along +z. The slab is periodic in its plane, so two bonded atoms may be printed a cell apart. The minima and saddles are r²SCAN+rVV10's.", "the path's start": "Ge11 8.43 7.68 14.95; Si12 10.88 7.68 15.00; Ge15 8.40 11.55 15.04; Si16 10.85 11.54 15.00; Si23 7.78 5.71 13.76; Si27 7.78 9.64 13.76; Si31 7.79 13.48 13.76; F159 7.80 7.68 16.60; H160 7.85 11.54 16.46", "the saddle": "Ge11 8.47 7.83 14.75; Si12 10.90 7.73 14.96; Ge15 8.33 11.41 15.26; Si16 10.79 11.51 15.00; Si23 7.73 5.72 13.84; Si27 7.84 9.77 13.55; Si31 7.79 13.36 13.87; F159 7.90 8.72 16.51; H160 7.92 9.86 16.28", "the path's end": "Ge11 8.49 7.76 14.63; Si12 10.91 7.71 14.96; Ge15 8.29 11.52 15.37; Si16 10.77 11.54 15.02; Si23 7.74 5.68 13.76; Si27 7.79 9.81 13.70; Si31 7.81 13.37 13.83; F159 7.85 8.63 16.86; H160 7.84 9.57 16.65"}, "notes_on_the_results": {"doubts": ["A further relaxation, which began with an unpaired electron on each lone dangling bond, lowered the surface after the step by 0.11 eV in r²SCAN+rVV10, and the values use that form. The way to it wasn't calculated, and any other state with two such bonds may be too high by about as much."]}, "run_times": ["relaxations with the learned potential PET-MAD and D3(BJ) (160 atoms): 28 s on 8 vCPUs (Intel Xeon).", "search for the step's paths with the learned potential PET-MAD and D3(BJ) (160 atoms): 420 s on 16 vCPUs (Intel Xeon).", "r²SCAN+rVV10 relaxation in our DFT code, with the learned potential PET-MAD choosing the steps, 6 runs (158 to 160 atoms): 63 to 340 s each on 16 vCPUs (AMD EPYC, Intel Xeon).", "r²SCAN+rVV10 single point in our DFT code, with a search for lower electronic states, 9 runs (158 to 160 atoms): 154 to 348 s each on 16 vCPUs (AMD EPYC, Intel Xeon).", "r²SCAN+rVV10 search for saddles and their ends in our DFT code, with the learned potential PET-MAD choosing the steps (160 atoms): 1,097 s on 16 vCPUs (AMD EPYC).", "r²SCAN+rVV10 relaxation of a molecule in our DFT code, with the learned potential PET-MAD choosing the steps (2 atoms): 21 s on 8 vCPUs (Intel Xeon).", "r²SCAN+rVV10 single point of a molecule in our DFT code, with a search for lower electronic states (2 atoms): 26 s on 8 vCPUs (Intel Xeon).", "rev-vdW-DF2 single point of a molecule in our DFT code, with a search for lower electronic states (2 atoms): 12 s on 8 vCPUs (AMD EPYC).", "RPBE single point of a molecule in our DFT code, with a search for lower electronic states (2 atoms): 14 s on 8 vCPUs (AMD EPYC).", "HSE06-D3(BJ) single point of a molecule in our DFT code, with a search for lower electronic states (2 atoms): 13 s on 8 vCPUs (AMD EPYC).", "rev-vdW-DF2 single point in our DFT code, with a search for lower electronic states (160 atoms): 72 s on 16 vCPUs (AMD EPYC).", "RPBE single point in our DFT code, with a search for lower electronic states (160 atoms): 53 s on 16 vCPUs (AMD EPYC).", "HSE06-D3(BJ) single point in our DFT code, with a search for lower electronic states (160 atoms): 28 s on one H200.", "rev-vdW-DF2 single points on 3 structures in our DFT code, with a search for lower electronic states (160 atoms): 611 s on 16 vCPUs (AMD EPYC).", "RPBE single points on 3 structures in our DFT code, with a search for lower electronic states (160 atoms): 299 s on 16 vCPUs (AMD EPYC).", "HSE06-D3(BJ) single points on 3 structures in our DFT code, with a search for lower electronic states (160 atoms): 2,169 s on 16 vCPUs (AMD EPYC).", "r²SCAN+rVV10 force constants by finite differences in our DFT code, 4 runs (158 to 160 atoms): 896 to 3,770 s each on 16 vCPUs (AMD EPYC, Intel Xeon).", "r²SCAN+rVV10 force constants by finite differences in our DFT code (2 atoms): 45 s on 8 vCPUs (AMD EPYC).", "single points of a molecule or a capped cluster in HSE06-D3(BJ), ωB97M-V, r²SCAN+rVV10, in a triple-zeta basis, in our DFT code, 4 runs (2 to 25 atoms): 4 to 222 s each on 8 vCPUs (AMD EPYC, Intel Xeon).", "CCSD(T) of a molecule or a capped cluster in a triple-zeta basis, with MP2 in a quadruple-zeta one, in our DFT code, 3 runs (25 atoms): 159 to 439 s each on 32 vCPUs (AMD EPYC, Intel Xeon).", "CCSD(T) of a molecule or a capped cluster in a triple-zeta basis, with MP2 in a quadruple-zeta one, in our DFT code (2 atoms): 3 s on 8 vCPUs (AMD EPYC)."]}